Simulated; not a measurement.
{"formula": "Zr3Ir2PdZnAl2", "space_group": "Amm2", "property": "relaxed structure and formation energy", "method": {"name": "r²SCAN", "program": "dft", "known_error": "On alloys and other crystals with few anions or none in our tests, it missed measured formation enthalpies by 0.05 eV per atom and volumes by 1.5% on average. Its competing phases and elements may have used any of our builds. Put on one zero, their energies agreed within 0.13 meV per atom in nine of ten, but about one magnetic run in fifty ended in another state."}, "notes": ["A learned potential took the relaxation's first steps, and DFT finished it. No distortion of lower symmetry was looked for, except any that an order of spins or orbitals brings, so the crystal may be unstable against one.", "The values with spin–orbit coupling rest on a further run, with no atom moved. All the others leave it out.", "The hull is built from a list of measured and predicted phases of these elements, in the same method. Most of those were relaxed by a learned potential and then loosely by DFT, which in a few left the potential's cell as it was.", "In our tests the cohesive energies of 22 transition metals missed by 0.4 eV per atom on average, and a compound carries its elements' errors in proportion.", "The states at the Fermi level are averaged over about 0.1 eV.", "A label such as Zr1 counts that element's sites, in the structure's order.", "Our list of phases has no other structure of this formula, so none was compared."], "structure": {"cell": {"a": 3.444, "b": 12.423, "c": 7.266}, "sites": [["Zr", "2a", 0, 0, 0], ["Zr", "4d", 0, 0.2013, 0.3797], ["Ir", "4e", 0.5, 0.1701, 0.0813], ["Pd", "2a", 0, 0, 0.5891], ["Zn", "2b", 0.5, 0, 0.3193], ["Al", "4e", 0.5, 0.1291, 0.7182]], "relaxed_in": "r²SCAN", "before_relaxation": {"source": "a calculated one from the Open Quantum Materials Database", "space_group": "Amm2", "cell": {"a": 3.483, "b": 12.468, "c": 7.286}, "sites": [["Zr", "2a", 0, 0, 0], ["Zr", "4d", 0, 0.2018, 0.3787], ["Ir", "4e", 0.5, 0.1698, 0.0803], ["Pd", "2a", 0, 0, 0.5914], ["Zn", "2b", 0.5, 0, 0.3185], ["Al", "4e", 0.5, 0.1294, 0.7176]]}}, "values": {"formation_energy_eV_per_atom": -0.886, "energy_above_hull_meV_per_atom": 7, "cohesive_energy_eV_per_atom": 5.78, "band_gap_eV": 0.0, "states_at_fermi_level_per_eV_per_atom": 0.41, "unenhanced_sommerfeld_coefficient_mJ_per_K2_per_mol_of_atoms": 0.97, "density_g_per_cm3": 9.44, "volume_Å3_per_atom": 17.27, "magnetic_order": "none", "formation_energy_with_spin_orbit_eV_per_atom": -0.886, "band_gap_with_spin_orbit_eV": 0.0, "states_at_fermi_level_with_spin_orbit_per_eV_per_atom": 0.43, "dimensions_of_bonding": 3, "is_polar": true, "nearest_neighbours_Å": {"Pd–Al": 2.53, "Pd–Zn": 2.61, "Ir–Al": 2.69, "Zr–Ir": 2.77}, "neighbours": {"Zr1": "4 Ir at 2.79 Å, 2 Zn at 2.89 Å, 1 Pd at 2.99 Å, 4 Al at 3.12 Å and 2 Zr at 3.44 Å", "Zr2": "4 Ir (2 at 2.77 and 2 at 2.80 Å), 1 Pd at 2.93 Å, 4 Al (2 at 2.96 and 2 at 3.13 Å), 2 Zn at 3.07 Å and 2 Zr at 3.44 Å", "Ir": "2 Al at 2.69 Å, 1 Zn at 2.73 Å and 6 Zr (2 at 2.77, 2 at 2.79 and 2 at 2.80 Å)", "Pd": "4 Al at 2.53 Å, 2 Zn at 2.61 Å and 3 Zr (2 at 2.93 and 1 at 2.99 Å)", "Zn": "2 Pd at 2.61 Å, 2 Ir at 2.73 Å and 6 Zr (2 at 2.89 and 4 at 3.07 Å)", "Al": "2 Pd at 2.53 Å, 2 Ir at 2.69 Å and 6 Zr (2 at 2.96, 2 at 3.12 and 2 at 3.13 Å)"}, "shortest_distances_of_other_pairs_Å": {"Al–Al": 3.21, "Zn–Al": 3.31, "Ir–Ir": 3.44, "Pd–Pd": 3.44, "Zn–Zn": 3.44}, "lowest_mixture_of_other_formulas": [{"formula": "Zr6Ir5Al7", "space_group": "P6_3/mcm", "share_of_atoms": 0.556, "formation_energy_eV_per_atom": -1.01, "structure_is_by_analogy": true}, {"formula": "ZrIrZn", "space_group": "Cmcm", "share_of_atoms": 0.204, "formation_energy_eV_per_atom": -0.81, "structure_is_from": "Alexandria"}, {"formula": "Zr2Pd3Zn", "space_group": "P4mm", "share_of_atoms": 0.185, "formation_energy_eV_per_atom": -0.705, "structure_is_from": "OQMD"}, {"formula": "Zr3Pd3Zn2Al", "space_group": "Amm2", "share_of_atoms": 0.056, "formation_energy_eV_per_atom": -0.667, "structure_is_from": "OQMD"}], "energy_above_that_mixture_meV_per_atom": 7}, "notes_on_the_results": {"notes": ["The formation energy is relative to ω-Zr (lower in r²SCAN than its usual form), fcc Ir, fcc Pd (ferromagnetic in r²SCAN, unlike the real metal; the moments lower that metal by about 10 meV per Pd atom), hcp Zn and fcc Al.", "No lower state came from starting with parallel spins."]}, "run_times": {"relaxation_and_ground_state": ["The learned potential PET-MAD, first guess at the structure, which DFT may not use (9 atoms): 13 s on 4 vCPUs (AMD EPYC).", "r²SCAN single point, 5 runs (9 atoms): from 13 s (224 k-points, light settings) to 32 s (576 k-points) on 4 vCPUs (AMD EPYC), summing to 1.7 min.", "r²SCAN relaxation, 2 runs (9 atoms): 20 s (576 k-points, 5 steps) and 34 s (275 k-points, 12 steps) on 16 vCPUs (AMD EPYC).", "r²SCAN single point with band energies (9 atoms, 288 k-points, bands at 228 k-points): 14 s on 16 vCPUs (AMD EPYC).", "r²SCAN single point with density of states (9 atoms, 144 k-points, 1,152-point k-mesh for the density of states): 12 s on 16 vCPUs (AMD EPYC).", "r²SCAN+SOC single point with density of states (9 atoms, 144 k-points, 1,152-point k-mesh for the density of states): 41 s on 16 vCPUs (AMD EPYC).", "Together these used 40 vCPU-minutes."]}}